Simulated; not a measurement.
{"formula": "CsBF4", "space_group": "Pnma", "property": "point defect", "of": {"defect": "Si on B's site"}, "method": {"name": "r²SCAN supercell at one k-point, searched from several starting structures in PBEsol, corrected for its size, and set against HSE06's band edges", "program": "VASP 6.6.1, with our DFT code for the band edges and the permittivity, and pydefect 0.10.1 for the correction"}, "notes": ["Charges from +1 to −1 were calculated, in a supercell of 48 atoms whose images lie 9.5 Å apart. There, at one mean-value k-point, away from Γ, VASP relaxed twelve defect structures with PBEsol, and then, with r²SCAN, the best at each charge that the defect held. A relaxation stops, often at its first step in the second functional, once it is predicted to gain under 4 meV more in the first or 8 meV in the second, and that gain is counted. One that runs out of steps may have up to 50 meV left. The size correction (after Kumagai and Oba) uses a static permittivity of 4.2 to 5.4 by axis.", "The remaining notes are on the crystal's structure and ground state.", "The gap of a halide in r²SCAN is typically 25 to 35% too narrow, by our tests."], "caution": "Some of these results are doubtful; see the notes after them.", "structure": {"cell": {"a": 9.73, "b": 5.702, "c": 7.653}, "sites": [["Cs", "4c", 0.1967, 0.25, 0.1559], ["B", "4c", 0.0406, 0.25, 0.7047], ["F", "4c", 0.1237, 0.25, 0.556], ["F", "4c", 0.4013, 0.25, 0.8405], ["F", "8d", 0.0693, 0.0494, 0.806]], "relaxed_in": "r²SCAN", "starting_structure": "a measured one from the Crystallography Open Database"}, "values": {"host_band_gap_eV": 10.04, "stable_charges": [1, 0, -1], "transition_levels": [{"charges": "+1/0", "above_valence_band_eV": 6.85, "below_conduction_band_eV": 3.19}, {"charges": "0/-1", "above_valence_band_eV": 7.62, "below_conduction_band_eV": 2.42}], "formation_energy_with_fermi_level_at_valence_band_top_eV": {"+1": -5.05, "0": 1.8, "-1": 9.42}, "formation_energy_with_fermi_level_in_mid_gap_eV": -0.03, "growth_for_these_energies": {"favours_the_defect": "most", "chemical_potentials_from_elements_at_0_K_eV": {"Si": -0.14, "B": -0.01}, "in_equilibrium_with": ["solid SiB₃ from the Materials Project", "solid SiF₄ from the Materials Project", "solid Cs₂SiF₆ from the Materials Project"]}, "unpaired_electrons": {"+1": 0, "0": 1, "-1": 0}, "capture_of_a_carrier": {"charge_before": 0, "captures": "hole", "zero_phonon_line_eV": 6.85, "relaxation_energy_eV": 3.6, "mean_phonon_energy_meV": 47, "huang_rhys_factor": 75.9, "classical_barrier_to_nonradiative_capture_eV": 0.74, "emission_peak_if_radiative_eV": 3.25, "emission_width_at_300_K_eV": 1.14}}, "ground_state": {"method": "r²SCAN", "program": "our DFT code", "energy_above_hull_meV_per_atom": 0, "magnetic_order": "none"}, "notes_on_the_results": {"notes": ["Aligned by the mean electrostatic potential, HSE06's valence-band top lies 1.15 eV below r²SCAN's, and its conduction-band bottom 0.16 eV above r²SCAN's, whose gap is 8.74 eV with the supercell's settings. Unless it is said below, a deep level stays put while those edges move, so its depth changes by that edge's shift.", "At a charge of +1, it has 4 F at 1.56 Å, where B had 4 F at 1.40 Å, and one F atom has moved 0.7 Å towards the defect's site. At a charge of 0, with one unpaired electron and 55% of the atoms' spin on one Si, it has 4 F at 1.64 to 1.69 Å, where B had 4 F at 1.40 Å, and lies 0.5 Å off the site, and one F atom has moved 0.8 Å away from the defect's site. At a charge of −1, it has 4 F at 1.73 to 1.87 Å, where B had 4 F at 1.40 Å, and lies 0.6 Å off the site, and one F atom has moved 1.1 Å away from the defect's site.", "At a charge of 0 the defect can capture a hole from the valence-band top, which frees 6.85 eV. The atoms then move, by 9.0 amu^½ Å in mass-weighted distance, and give 3.60 eV to phonons, so the emission peaks at 3.25 eV. Of that relaxation, 0.64 eV is the correction for the cell's size, mostly for the ions' polarisation beyond it. The motion and its forces are only those within the cell. By the forces that set off that motion, the phonons' mean energy is 47 meV, and so the Huang–Rhys factor is 76. That makes the band 0.97 eV wide at half its height in the cold, and 1.14 eV at 300 K. The two states' parabolas cross 0.74 eV up, which is the classical barrier to capture without light. Any error in HSE06's gap passes into these energies. Stiff modes rule the phonons' mean energy, so the Huang–Rhys factor is a lower bound. The hole is taken from its band's edge, though by this method it first traps itself in this crystal, by 1.95 eV, which would lower the zero-phonon line by as much. In our tests in GaN, this method's emission peaks were 0.15 to 0.9 eV too low.", "At a charge of −1 at least one starting structure didn't settle, or rearranged the whole cell, and is left out.", "F₂ is taken as no richer than at 1000 K and 1 bar, and all else is at 0 K. With the Fermi level less than 5.05 eV above the valence-band top, or less than 0.62 eV below the conduction-band bottom, its energy is below zero, so it would form until it had pushed the Fermi level back.", "Only the nearest neighbours are listed, so longer bonds may be left out. HSE06 often makes so wide a gap too narrow, by a few tenths of an eV or, in the widest, by over 2 eV, so levels may lie further from one edge or both than is given, and one just inside the true gap may be missed. The edges' error also passes into the formation energies of charged states, and of those with a shallow or localised carrier.", "The remaining notes are on the crystal's structure and ground state.", "Learned potentials relaxed some other structures of this formula and put them higher, and DFT didn't calculate them, so one may still be lower."], "on_the_method": {"known_error": "Twenty donors' levels were 0.15 eV from measured ones on average, but the seven deeper than 0.1 eV were 0.4 off and the worst 1.4; formation energies were 0.5 eV off for Schottky and Frenkel pairs, nearly all in halides, and a like calculation of neutral oxygen vacancies was 0.8 eV off."}}, "run_times": {"this_property": ["Our DFT code, r²SCAN single point (24 atoms, 24 k-points): 24 s on 4 vCPUs (Intel Xeon).", "Our DFT code, HSE06 single point (24 atoms, 18 k-points): 45 s on 16 vCPUs (AMD EPYC).", "Our DFT code, r²SCAN single point with band energies (24 atoms, 54 k-points, bands at 4 k-points): 34 s on 4 vCPUs (Intel Xeon).", "Our DFT code, r²SCAN DFPT Γ-point phonons, permittivity and Born charges with their ground state (24 atoms, 24 k-points, further k-points of its own for the field's response): 32 s on 16 vCPUs (AMD EPYC).", "pydefect, finite-size charge corrections, 12 runs: 2 s each on 4 vCPUs (AMD EPYC), summing to 24 s.", "Its runs, timed or not, include those on the perfect crystal, and any on an element, but not those behind its hull of competing phases."]}}